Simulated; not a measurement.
{"formula": "BaSrNF", "space_group": "R3m", "property": "elastic stiffness", "method": {"name": "r²SCAN, from the stresses under strains of about 1% with the atoms relaxed, at 0 K", "program": "dft", "known_error": "In our tests of r²SCAN on semiconductors and insulators without moments, the bulk modulus was typically 6% from the measured one (167 crystals), and the shear modulus 4%, mostly too high (57)."}, "notes": ["The constants are the independent ones, in Voigt's notation, with x along a and y in the plane of a and b.", "The first three moduli are a polycrystal's, as Hill's means of Reuss's and Voigt's bounds, and they give the sound speeds and the Debye temperature. The hydrostatic bulk modulus is a single crystal's, in the limit of zero pressure. The minimum conductivity is Cahill's estimate of what vibrations alone would carry in the same solid fully disordered, at high temperature, and isn't the crystal's.", "An elastically stable crystal can still have unstable vibrations.", "The remaining notes are on the crystal's structure and ground state.", "The gap in r²SCAN is typically 20 to 30% too narrow, by our tests."], "caution": "Some of these results are doubtful; see the notes after them.", "structure": {"cell": {"a": 3.795, "c": 19.904}, "sites": [["Ba", "3a", 0, 0, 0], ["Sr", "3a", 0, 0, 0.1864], ["N", "3a", 0, 0, 0.5921], ["F", "3a", 0, 0, 0.776]], "relaxed_in": "r²SCAN", "starting_structure": "a calculated one from the Alexandria database"}, "values": {"bulk_modulus_GPa": 50.9, "shear_modulus_GPa": 19.4, "young_modulus_GPa": 51.6, "poisson_ratio": 0.33, "elastically_stable": true, "elastic_constants_GPa": {"C11": 104, "C12": 39.3, "C13": 18.6, "C33": 98.5, "C44": 7.5, "C14": -2.5}, "density_g_per_cm3": 5.18, "hydrostatic_bulk_modulus_GPa": 50.6, "bulk_modulus_bounds_GPa": [50.6, 51.1], "shear_modulus_bounds_GPa": [13.9, 24.9], "universal_anisotropy_index": 4.0, "bulk_over_shear_modulus": 2.62, "young_moduli_along_x_y_z_GPa": [86.7, 86.7, 93.7], "linear_compressibilities_along_x_y_z_per_TPa": [5.93, 5.93, 7.91], "longitudinal_sound_speed_km_per_s": 3.85, "transverse_sound_speed_km_per_s": 1.94, "mean_sound_speed_km_per_s": 2.17, "debye_temperature_K": 235, "minimum_lattice_thermal_conductivity_W_per_m_K": 0.57}, "ground_state": {"method": "r²SCAN", "program": "dft", "energy_above_hull_meV_per_atom": 16, "magnetic_order": "none"}, "notes_on_the_results": {"notes": ["The crystal is so anisotropic that its polycrystal's shear modulus, and what follows from that, is only a rough guide."]}, "run_times": {"this_property": ["r²SCAN relaxation in a fixed cell for the elastic constants, 5 runs (4 atoms, 256 k-points): from 10 s (2 steps) to 21 s (5 steps) on 4 vCPUs (AMD EPYC), summing to 90 s."]}}